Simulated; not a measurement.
{"formula": "TlMgF5", "space_group": "C2/c", "property": "band gap", "method": {"name": "HSE06, without phonons or spin–orbit coupling, but for the values that name the coupling", "program": "dft"}, "notes": ["HSE06's band edges were sought on its k-mesh, at points where the ground state's bands lie at or near their edges, and where its own levels pointed to a narrower gap. So a place that symmetry doesn't fix is usually taken from those bands, and is only rough.", "The change that spin–orbit coupling makes to the gap is from HSE06 made self-consistent with it.", "Coordinates of k are in the reciprocal axes of the conventional cell."], "values": {"band_gap_eV": 5.24, "gap_type": "indirect, but nearly direct", "valence_top_at": "near k = (0, 0, 0.33)", "conduction_bottom_at": "Γ", "least_direct_gap_eV": 5.26, "least_direct_gap_at": "Γ", "band_gap_with_spin_orbit_eV": 5.23, "least_direct_gap_with_spin_orbit_eV": 5.25}, "structure": {"cell": {"a": 8.838, "b": 6.479, "c": 7.466, "beta": 114.61}, "sites": [["Tl", "4e", 0, 0.445, 0.25], ["Mg", "4a", 0, 0, 0], ["F", "4e", 0, 0.0912, 0.25], ["F", "8f", 0.0216, 0.3033, 0.9679], ["F", "8f", 0.2426, 0.0447, 0.6301]], "relaxed_in": "r²SCAN", "starting_structure": "a calculated one from the Alexandria database"}, "ground_state": {"method": "r²SCAN", "program": "dft", "energy_above_hull_meV_per_atom": 23, "band_gap_eV": 3.86, "band_gap_with_spin_orbit_eV": 3.86, "magnetic_order": "none"}, "notes_on_the_results": {"on_the_method": {"known_error": "In our tests on ten ionic halides to which it gave 4 to 6 eV, HSE06 was 1.1 to 2.6 eV narrower than the measured band gap."}}, "run_times": {"this_property": ["HSE06 single point with band energies, 2 runs (14 atoms): 7 s (18 k-points, bands at 2 k-points) and 12 s (45 k-points, bands at 6 k-points) on 16 vCPUs (AMD EPYC).", "HSE06+SOC single point with band energies (14 atoms, 18 k-points, bands at 2 k-points): 54 s on 16 vCPUs (AMD EPYC).", "Together these used 19 vCPU-minutes."]}}